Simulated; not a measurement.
{"formula": "Y4RuGa12", "space_group": "Im-3m", "property": "Mössbauer parameters", "of": {"nucleus": "99Ru"}, "method": {"name": "r²SCAN", "program": "dft", "known_error": "In our tests its isomer shifts missed 11 measured ones by 0.06 mm/s on average, of a range of 1.9."}, "notes": ["The parameters are for atoms at rest. Velocities are for the γ ray of 89.4 keV.", "The isomer shift is against Ru metal, from the density at the nucleus by a straight line that is fitted to the measured shifts of 11 sites. Four of those are complex ions, which we calculated in salts of our own choice."], "values": {"sites": {"Ru": {"isomer_shift_mm_per_s": -0.49, "quadrupole_coupling_mm_per_s": 0}}}, "structure": {"cell": {"a": 8.568}, "sites": [["Y", "8c", 0.25, 0.25, 0.25], ["Ru", "2a", 0, 0, 0], ["Ga", "12d", 0.25, 0, 0.5], ["Ga", "12e", 0.291, 0, 0]], "relaxed_in": "r²SCAN", "starting_structure": "a calculated one from the Alexandria database"}, "ground_state": {"method": "r²SCAN", "program": "dft", "energy_above_hull_meV_per_atom": 30, "magnetic_order": "none"}, "notes_on_the_results": {"notes": ["By Löwdin's projections, Ru's d orbitals hold 7.52 electrons. These counts move charge from anions to cations, so they compare only between sites with like neighbours, and to about 0.03 electron."]}, "run_times": {"this_property": ["r²SCAN single point with electric field gradients (17 atoms, 9×9×9 k-mesh): 9 s on 16 vCPUs (AMD EPYC).", "r²SCAN single point with electric field gradients (17 atoms, 7×7×7 k-mesh): 20 s on 4 vCPUs (AMD EPYC).", "r²SCAN single point (17 atoms, 7×7×7 k-mesh): 28 s on 4 vCPUs (AMD EPYC).", "Together these used 5.6 vCPU-minutes."]}}